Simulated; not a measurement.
{"formula": "C4H6CdO2S4", "space_group": "C2/c", "property": "refractive index and optical absorption", "method": {"name": "r²SCAN+rVV10 by independent particles, moved to HSE06's gap, without excitons, local fields, phonons or spin–orbit coupling", "program": "dft", "known_error": "In our tests on 54 crystals with direct gaps over 1.2 eV, it missed the refractive index measured below the gap by 3% on average, while Abbe numbers were about a quarter too high, and absorption near the edge was often only half the measured."}, "notes": ["Local fields would lower the index and the absorption most for light polarised perpendicular to its chains.", "The onsets share the error of HSE06's gap. In our tests on 150 semiconductors to which it gave 1 to 4 eV, HSE06 missed the measured gap by 0.3 eV on average, and was up to about 1 eV too narrow in ionic ones.", "Coordinates of k are in the reciprocal axes of the conventional cell.", "The remaining notes are on the crystal's structure and ground state.", "The gap in r²SCAN+rVV10 is typically 20 to 30% too narrow, by our tests."], "values": {"refractive_index_at_long_wavelengths": 2.0, "electronic_permittivity": 4.01, "refractive_index_at_589_nm": 2.08, "refractive_index_at_589_nm_by_polarisation": {"along b": 1.99, "nearly perpendicular to the bc plane": 2.03, "at 9° from c": 2.21}, "birefringence_at_long_wavelengths": 0.191, "birefringence_at_589_nm": 0.224, "abbe_number": 17, "onset_of_direct_absorption_at_1_per_μm_eV": 3.55, "onset_above_band_gap_eV": 0.18, "onset_of_direct_absorption_at_10_per_μm_eV": 4.22, "direct_absorption_at_589_nm_per_μm": 0, "efficiency_of_an_ideal_solar_cell_0.5_μm_thick_by_direct_absorption_percent": 1.1}, "structure": {"cell": {"a": 18.886, "b": 3.946, "c": 12.402, "beta": 108}, "sites": [["Cd", "4c", 0.25, 0.25, 0], ["H", "8f", 0.0115, 0.1466, 0.8697], ["H", "8f", 0.0376, 0.4587, 0.1651], ["H", "8f", 0.0839, 0.1542, 0.72], ["C", "8f", 0.0422, 0.2722, 0.6486], ["C", "8f", 0.1263, 0.3636, 0.543], ["O", "8f", 0.0632, 0.23, 0.5471], ["S", "8f", 0.145, 0.288, 0.4173], ["S", "8f", 0.183, 0.4101, 0.1509]], "relaxed_in": "r²SCAN+rVV10", "starting_structure": "a measured one from the Crystallography Open Database"}, "ground_state": {"method": "r²SCAN+rVV10", "program": "dft", "energy_above_hull_meV_per_atom": 229, "magnetic_order": "none"}, "notes_on_the_results": {"notes": ["Every transition is moved up by 0.80 eV, which makes the least direct gap 3.38 eV, as in HSE06. That is also its band gap, to within 0.02 eV.", "The transition across r²SCAN+rVV10's least direct gap, at a point near k = (1, 0.16, 0), is forbidden or nearly so: its Kane energy 2|p|²/m is under 0.01 eV. The first transition at that point whose mean Kane energy is 1 eV or more lies 0.94 eV higher.", "Some polarisation reaches 1 per μm at 3.53 eV, and at 3.73 eV all of them do, a spread of 0.20 eV. The first polarisation lies at 6° from c and the last nearly perpendicular to the bc plane, 88° apart.", "Up to 10 eV, the mean ε₂, smoothed by 0.1 eV, has 5 peaks, of which the lowest in energy and the most prominent are 0.70 at 3.8 eV, 5.5 at 4.6 eV, 4.5 at 5.4 eV and 4.1 at 8.4 eV."]}, "run_times": {"this_property": ["HSE06 single point with band energies (34 atoms, 24 k-points, bands at 6 k-points): 33 s on 16 vCPUs (AMD EPYC).", "r²SCAN+rVV10 single point with independent-particle optics (34 atoms, 60 k-points, 175 bands, k·p interpolation between the k-points): 31 s on 16 vCPUs (AMD EPYC).", "r²SCAN+rVV10 single point with independent-particle optics (34 atoms, 60 k-points, 1 k-point for the optics, 52 empty bands): 22 s on 16 vCPUs (AMD EPYC).", "Together these used 23 vCPU-minutes."]}}